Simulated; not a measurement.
{"formula": "Cu2GeS3", "space_group": "Cc", "property": "point defect", "of": {"defect": "Sb on Ge's site"}, "method": {"name": "HSE06 supercell at one k-point, with the atoms held where r²SCAN left them after a search in PBEsol, and corrected for its size", "program": "VASP 6.6.1, with our DFT code for the band gap and the permittivities, and pydefect 0.10.1 for the correction", "known_error": "Twenty donors' levels were 0.13 eV from measured ones on average, but the eight deeper than 0.1 eV were 0.3 off and the worst 1.2."}, "notes": ["Only the nearest neighbours are listed, so longer bonds may be left out.", "The remaining notes are on the crystal's structure and ground state.", "r²SCAN puts Cu's and Ag's filled d levels too high, so such a compound's gap is typically 0.6 to 1.1 eV too narrow, and can close."], "caution": "Some of these results are doubtful; see the notes after them.", "values": {"host_band_gap_eV": 1.19, "stable_charges": [0, -1], "further_charges_may_be_stable": true, "transition_levels": [{"charges": "0/-1", "above_valence_band_eV": 0.58, "below_conduction_band_eV": 0.61}]}, "structure": {"cell": {"a": 6.423, "b": 11.211, "c": 6.443, "beta": 109.05}, "sites": [["Cu", "4a", 0, 0.0848, 0], ["Cu", "4a", 0.0043, 0.2521, 0.4993], ["Ge", "4a", 0.02, 0.4126, 0.0186], ["S", "4a", 0.3796, 0.0824, 0.1328], ["S", "4a", 0.3807, 0.2471, 0.6259], ["S", "4a", 0.384, 0.4155, 0.1243]], "relaxed_in": "r²SCAN", "starting_structure": "a calculated one from the Materials Project"}, "ground_state": {"method": "r²SCAN", "program": "our DFT code", "energy_above_hull_meV_per_atom": 9, "magnetic_order": "none"}, "notes_on_the_results": {"notes": ["Charges from +1 to −1 were calculated, in a supercell of 48 atoms whose images lie 9.8 Å apart. There, at one mean-value k-point, away from Γ, VASP relaxed ten defect structures with PBEsol, and then, with r²SCAN, the best at each charge that the defect held. A relaxation stops, often at its first step in the second functional, once it is predicted to gain under 4 meV more in the first or 8 meV in the second, and that gain is counted. One that runs out of steps may have up to 50 meV left. The size correction (after Kumagai and Oba) uses a static permittivity of 10.9 to 13.5 by axis, from our DFT code's perturbation theory with r²SCAN. That functional gives this crystal a direct gap of only 0.43 eV, so the permittivity is a rough one, from a coarse k-mesh that avoids the points of high symmetry.", "VASP then ran HSE06 on three of the defect's structures and on the perfect cell, with the atoms held. Those are the states that were stable in r²SCAN or might become so, and the hybrid hasn't tested any other charge. The valence-band top is the perfect cell's highest level, moved by r²SCAN's step from its k-point to the true top, and the gap of 1.2 eV is HSE06's by our DFT code.", "A charge of +1 isn't counted, since its last carriers may belong to the host, and stay near the defect only in so small a cell. But it may be a real state of the defect.", "As the Fermi level rises through the gap, the defect's charge seems to go from +1 to 0, then −1. (+1/0) isn't settled, and came out 0.13 eV above the valence-band top and 1.07 eV below the conduction-band bottom. (0/−1) lies 0.58 eV above the valence-band top and 0.61 eV below the conduction-band bottom.", "Counting from the valence-band top, the study from r²SCAN's energies, in the same gap, has (0/−1) at 0.81 eV. Not all of that study's levels are settled.", "At a charge of +1, it has 4 S at 2.42 to 2.71 Å, where Ge had 4 S at 2.21 to 2.35 Å. At a charge of 0, with one unpaired electron and 58% of the atoms' spin on three S and one Sb, it has 4 S at 2.43 to 2.83 Å, where Ge had 4 S at 2.21 to 2.35 Å. At a charge of −1, it has 4 S at 2.48 to 2.92 Å, where Ge had 4 S at 2.21 to 2.35 Å.", "At a charge of +1, HSE06 leaves a force of 0.8 eV/Å, net of any in the perfect cell, on an atom, so that state might gain up to some tenths of an eV by relaxing."]}, "run_times": {"this_property": ["Our DFT code, r²SCAN single point (12 atoms, 36 k-points): 11 s on 4 vCPUs (AMD EPYC).", "Our DFT code, HSE06 single point with band energies (12 atoms, 80 k-points, bands at 3 k-points): 2.4 min on 16 vCPUs (AMD EPYC).", "Our DFT code, r²SCAN single point with band energies (12 atoms, 100 k-points, bands at 4 k-points): 19 s on 4 vCPUs (AMD EPYC).", "Our DFT code, r²SCAN DFPT permittivity and Born charges with their ground state (12 atoms, 36 k-points): 2.9 min on 16 vCPUs (AMD EPYC).", "Our DFT code, r²SCAN DFPT Γ-point phonons with their ground state (12 atoms, 36 k-points): 16 min on 16 vCPUs (AMD EPYC).", "pydefect, finite-size charge corrections, 11 runs: 2 to 3 s each on 4 vCPUs (AMD EPYC), summing to 27 s.", "Its runs, timed or not, include those on the perfect crystal, and the semilocal search for the defect's structures."]}}